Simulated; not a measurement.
{"reaction": "InMe2(NMe2) → InMe(NMe2) + Me", "what": "Loss of Me from (dimethylamido)dimethylindium as a radical, in the gas", "ligands": {"Me": "methyl", "NMe2": "dimethylamido"}, "about": "Each species is calculated as one uncharged molecule in vacuum, in its lowest form found, whatever its form in a real solid, liquid or vapour. Molecules are chosen to fill series, and some have never been made.", "series": ["Loss of Me from MMe2(NMe2) as a radical, in the gas", "Loss of X from In(NMe2)X2 as a radical, in the gas", "Loss of Me from InMe2Z as a radical, in the gas", "Loss of Me from InMeₙ(NMe2)₃₋ₙ as a radical, in the gas"], "method": {"program": "The DFT code, in Gaussian basis sets, with all electrons and scalar relativity (X2C).", "structures": "Shapes, conformers and spins were searched with the learned potential OrbMol-v2. The lowest few of each spin were then relaxed in PBE0-D3(BJ), which also gave the harmonic vibrations. That used x2c-TZVPPall on C and H, and the energies' basis on other atoms.", "energies": "Single points on those structures, each with a search for lower electronic states, in x2c-TZVPPall (quadruple zeta from K on) with added diffuse functions, and with no counterpoise correction. Open shells are unrestricted, and so is a singlet where that lowers it. Each species has the spin that is lowest in ωB97M-V, which is the main method. ωB97M(2) is a double hybrid.", "CCSD(T)": "On restricted Hartree–Fock orbitals, in x2c-TZVPPall, plus MP2's change on going to x2c-QZVPPall with added diffuse functions. Hf to Hg instead have cc-pwCVTZ-PP and cc-pwCVQZ-PP, with core potentials. The valence is correlated, with any shells just under it, and the rest is frozen. It isn't extrapolated to a complete basis.", "thermal_terms": "An ideal gas at 1 bar, of rigid rotors with PBE0-D3(BJ)'s unscaled harmonic vibrations. The entropy of modes under about 100 cm⁻¹ is damped by Grimme's formula. Only one conformer counts, so entropies and free energies of floppy molecules are rough. All the methods share these terms, and the spin–orbit shift.", "charges_and_bond_orders": "Intrinsic charges and spin populations come from the DFT code's own form of intrinsic atomic orbitals, and bond orders are Wiberg–Mayer indices in similar orbitals.", "spin_orbit_coupling": "Its shift is that of self-consistent two-component PBE0, in a triple-zeta basis with spin–orbit core potentials on heavy atoms. A light degenerate radical has its first-order lowering instead, and a free F, Cl or Br atom has its hydride's shift plus that lowering (an atom's from the DFT code's built-in PBE atom)."}, "check_against_measurements": "This reaction counts as unchecked, as the check had too few cases like it. On 36 measured main-group bond enthalpies (nearly all to H, halogens or alkyls, and none of them to Ga or In), ωB97M-V is off by a mean of 10 kJ/mol (3.1%), and passes the marks that were set beforehand.", "check_of_the_search": "Of 139 random reactions that were searched again, with 2.5 times the effort and other random starts, 0 of 263 species and 2 of 32 saddles came out over 4 kJ/mol lower. The largest fall in a barrier was 41 kJ/mol (13%). The reaction enthalpies moved by a mean of 0.1 kJ/mol (0.04%). That leaves out 1 whose repeat hadn't ended.", "products_less_reactants": {"enthalpy_at_298_K_kJ_per_mol": {"ωB97M-V": 273.9, "PBE0-D3(BJ)": 259.6, "r²SCAN-D4": 240.7, "ωB97M(2)": 272.8, "CCSD(T)": 268.3}, "agreement": "The 5 values agree on its sign. They span 33 kJ/mol, or 12% of ωB97M-V's.", "its_parts_kJ_per_mol": {"ωB97M-V electronic energy": 287.4, "spin–orbit shift": 0.1, "PBE0-D3(BJ) zero-point energy": -17.5, "heating to 298 K": 3.8}, "PBE0-D3(BJ)_entropy_at_298_K_J_per_mol_K": 158, "ωB97M-V_Gibbs_energy_at_1_bar_kJ_per_mol": {"298 K": 227, "500 K": 193, "700 K": 160}, "D3(BJ)_dispersion's_part_of_PBE0's_value_kJ_per_mol": 5.7}, "the_broken_bond_in_PBE0-D3(BJ)": {"ligand": "Me", "distances_Å": {"In–C": 2.149}, "bond_order": 0.86, "relaxed_force_constant_N_per_m": 194, "ligand's_intrinsic_charge_e": -0.3, "ligand's_Bader_charge_e": -0.38, "electronic_energy_to_part_the_unrelaxed_fragments_kJ_per_mol": 308, "their_relaxation_afterwards_kJ_per_mol": {"the rest": -2, "the ligand": -33}}, "ceilings_on_the_rate": {"method": "A rough ceiling, as no path was searched: the equilibrium constant, times the rate at which the two products would rejoin if every collision of hard spheres 5 Å across did so, and at most kT/h. A barrier to rejoining, a change of spin or the need to line up makes the real rate lower, perhaps by powers of ten. It's the forward rate alone, in the high-pressure limit, so a small molecule at a reactor's pressure can be far slower, and a surface far faster. The rates aren't checked against measurements, and an error of 10 kJ/mol changes one 8-fold at 300 °C. The methods share their entropies, whose error can be tenfold too, and isn't in the spread.", "200 °C": {"log10_of_the_rate_per_s": {"ωB97M-V": -11.8, "PBE0-D3(BJ)": -10.3, "r²SCAN-D4": -8.2, "ωB97M(2)": -11.7, "CCSD(T)": -11.2}, "spread_across_methods_in_powers_of_ten": 3.7, "in_ωB97M-V": {"set_by": "the products' parting", "ΔH_kJ_per_mol": 274, "log10_of_the_prefactor_of_exp(−ΔH/RT)_per_s": 18.4}}, "300 °C": {"log10_of_the_rate_per_s": {"ωB97M-V": -6.5, "PBE0-D3(BJ)": -5.2, "r²SCAN-D4": -3.5, "ωB97M(2)": -6.4, "CCSD(T)": -6.0}, "spread_across_methods_in_powers_of_ten": 3.0, "in_ωB97M-V": {"set_by": "the products' parting", "ΔH_kJ_per_mol": 273, "log10_of_the_prefactor_of_exp(−ΔH/RT)_per_s": 18.4}}, "400 °C": {"log10_of_the_rate_per_s": {"ωB97M-V": -2.8, "PBE0-D3(BJ)": -1.7, "r²SCAN-D4": -0.3, "ωB97M(2)": -2.7, "CCSD(T)": -2.4}, "spread_across_methods_in_powers_of_ten": 2.6, "in_ωB97M-V": {"set_by": "the products' parting", "ΔH_kJ_per_mol": 272, "log10_of_the_prefactor_of_exp(−ΔH/RT)_per_s": 18.3}}}, "species": [{"species": "InMe2(NMe2)", "name": "(dimethylamido)dimethylindium", "formula": "C4H12InN", "spin": "singlet", "starts_relaxed": {"by the learned potential": 24, "by DFT, until clearly higher": 1}, "in_PBE0-D3(BJ)": {"bonds_to_the_centre": [{"ligand": "Me", "count": 2, "distances_Å": {"In–C": 2.149}, "bond_order": 0.86, "relaxed_force_constant_N_per_m": 194, "ligand's_intrinsic_charge_e": -0.3}, {"ligand": "NMe2", "count": 1, "distances_Å": {"In–N": 2.035}, "bond_order": 0.92, "relaxed_force_constant_N_per_m": 273, "ligand's_intrinsic_charge_e": -0.36}], "angles_degrees": {"C–In–C": [135], "C–In–N": [113]}, "centre's_charge_e": {"intrinsic": 0.97, "Bader": 1.32}, "dipole_moment_D": 0.87, "highest_filled_level_eV": -5.61, "orbital_gap_eV": 5.03, "zero_point_energy_kJ_per_mol": 398.9, "entropy_at_298_K_J_per_mol_K": 428, "strongest_harmonic_infrared_bands_[cm⁻¹,km/mol]": [[524, 70], [1009, 108], [1242, 70], [2950, 315], [2971, 132]], "atoms_Å": "In 0.000 0.000 0.000; C -0.781 -0.724 1.866; H -1.867 -0.795 1.845; H -0.488 -0.051 2.673; H -0.367 -1.711 2.081; C -0.877 0.668 -1.844; H -1.964 0.635 -1.805; H -0.563 1.692 -2.052; H -0.534 0.036 -2.664; C 2.863 -0.320 1.076; N 2.033 0.074 -0.028; C 2.801 0.526 -1.154; H 2.259 -0.661 1.920; H 3.494 0.508 1.435; H 3.546 -1.142 0.806; H 2.149 0.820 -1.980; H 3.429 1.395 -0.904; H 3.480 -0.256 -1.532"}}, {"species": "InMe(NMe2)", "name": "(dimethylamido)(methyl)indium", "formula": "C3H9InN", "spin": "doublet", "⟨S²⟩_in_ωB97M-V": 0.755, "starts_relaxed": {"by the learned potential": 24, "by DFT, until clearly higher": 1}, "in_PBE0-D3(BJ)": {"bonds_to_the_centre": [{"ligand": "Me", "count": 1, "distances_Å": {"In–C": 2.202}, "bond_order": 0.89, "relaxed_force_constant_N_per_m": 142, "ligand's_intrinsic_charge_e": -0.27}, {"ligand": "NMe2", "count": 1, "distances_Å": {"In–N": 2.048}, "bond_order": 0.96, "relaxed_force_constant_N_per_m": 256, "ligand's_intrinsic_charge_e": -0.35}], "angles_degrees": {"C–In–N": [114]}, "centre's_charge_e": {"intrinsic": 0.61, "Bader": 0.87}, "centre's_intrinsic_spin_population": 0.73, "dipole_moment_D": 0.54, "highest_filled_level_eV": -5.38, "orbital_gap_eV": 2.79, "zero_point_energy_kJ_per_mol": 303.3, "entropy_at_298_K_J_per_mol_K": 391, "strongest_harmonic_infrared_bands_[cm⁻¹,km/mol]": [[993, 125], [1236, 57], [2953, 306], [2977, 117], [3089, 45]], "atoms_Å": "In 0.000 0.000 0.000; C 0.587 1.788 -1.143; H 0.101 1.737 -2.118; H 1.670 1.768 -1.265; H 0.285 2.692 -0.619; C 0.265 -3.074 -0.370; N 0.527 -1.764 -0.898; C 1.205 -1.805 -2.166; H 1.192 -3.647 -0.214; H -0.250 -3.012 0.591; H -0.366 -3.670 -1.047; H 1.392 -0.798 -2.546; H 0.618 -2.341 -2.928; H 2.178 -2.316 -2.096"}}, {"species": "Me", "name": "methyl radical", "formula": "CH3", "smiles": "[CH3]", "spin": "doublet", "⟨S²⟩_in_ωB97M-V": 0.753}], "run_times": ["search over shapes, conformers and spins, with the learned potential OrbMol-v2, 3 runs (4 to 18 atoms): 14 to 88 s each on 4 vCPUs (AMD EPYC).", "PBE0-D3(BJ) relaxations and vibrations, in the DFT code (18 atoms): 143 s on 8 vCPUs (AMD EPYC).", "single points in four functionals, with PBE0's charges and bond orders, in the DFT code (18 atoms): 109 s on 8 vCPUs (AMD EPYC).", "PBE0-D3(BJ) relaxations and vibrations, in the DFT code, 2 runs (4 to 14 atoms): 14 to 299 s each on 4 vCPUs (AMD EPYC, Intel Xeon).", "single points in four functionals, with PBE0's charges and bond orders, in the DFT code, 2 runs (4 to 14 atoms): 15 to 184 s each on 4 vCPUs (AMD EPYC).", "PBE0 single points without and with spin–orbit coupling, in the DFT code, 3 runs (4 to 18 atoms): 3 to 70 s each on 4 vCPUs (AMD EPYC).", "CCSD(T) in a triple-zeta basis, and MP2 in a quadruple-zeta one, in the DFT code, 2 runs (14 to 18 atoms): 296 to 341 s each on 16 vCPUs (AMD EPYC, Intel Xeon).", "CCSD(T) in a triple-zeta basis, and MP2 in a quadruple-zeta one, in the DFT code (4 atoms): 4 s on 4 vCPUs (AMD EPYC).", "PBE0-D3(BJ) single points of the two unrelaxed fragments, in the DFT code (14 atoms): 16 s on 4 vCPUs (AMD EPYC)."]}